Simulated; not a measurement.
{"formula": "Ni2RuS4", "space_group": "Imma", "property": "orbital make-up of the electronic states", "method": {"name": "r²SCAN, with Löwdin's projections of the states", "program": "our DFT code", "known_error": "In our tests on 61 crystals, our DFT code and VASP agreed within 0.05 eV on a centre and 1 point on a share nine times in ten, but another choice of orbitals often changes a share by 10 to 60% of itself, and typically moves a centre by 0.1 eV, or by 0.3 for an early metal's d and 0.7 for a metal's p."}, "notes": ["Our DFT code projects the states on free atoms' orbitals, made orthogonal by Löwdin's method, and our own script averages over energy, so counts and shares are approximate.", "A shell's centre is the mean energy of the middle 80% of its filled states, over all its element's atoms, and its marks are the means around their 10% and 90% points. Its count includes its share of the bonds, so a formally empty shell has one too.", "Energies are from the Fermi level, and states are counted down to −12 eV, or −17 for S 3p. A shell may have gaps between its marks, so its centre is a mean and needn't be a level. Weight in a distant band can pull a mark far out, and the centre too.", "Densities of states are of both spins, and are converged to about 5%, except beside narrow peaks and in dips. Those at the Fermi level are averaged over about 0.1 eV, so beside a steep edge they take in its tail.", "The rest of the states lies in shells that aren't named, such as most elements' outer s, or in no orbital, as between the atoms. Most metals' empty p shells aren't projected on, so their neighbours' counts and shares take in part of that weight.", "The remaining notes are on the crystal's structure and ground state.", "r²SCAN can give a metal moments that are too large, or that the real one lacks, and can choose the wrong order."], "caution": "The crystal's structure or ground state is in some doubt; see the notes after the results.", "structure": {"cell": {"a": 6.579, "b": 6.843, "c": 9.623}, "sites": [["Ni", "4a", 0, 0, 0], ["Ni", "4e", 0, 0.25, 0.6279], ["Ru", "4c", 0.25, 0.25, 0.25], ["S", "8h", 0, 0.0048, 0.2395], ["S", "8i", 0.2358, 0.25, 0.0047]], "relaxed_in": "r²SCAN", "starting_structure": "a calculated one from the Alexandria database"}, "values": {"filled_shells": {"Ni 3d": {"electrons_per_atom": 8.6, "centre_eV": -2.45, "lower_mark_eV": -4.8, "upper_mark_eV": -1.0}, "Ru 4d": {"electrons_per_atom": 6.8, "centre_eV": -2.86, "lower_mark_eV": -6.0, "upper_mark_eV": -0.7}, "S 3p": {"electrons_per_atom": 4.5, "centre_eV": -4.47, "lower_mark_eV": -6.6, "upper_mark_eV": -1.3}}, "states_at_the_fermi_level_per_eV_per_atom": 0.53, "mean_states_per_eV_per_atom_in_ranges_from_the_fermi_level": {"−1.5 to 0 eV": 0.8, "−0.3 to 0 eV": 0.5, "0 to 0.3 eV": 0.57, "0 to 1.5 eV": 0.56}, "shares_at_the_fermi_level_percent": {"S 3p": 42, "Ni 3d": 32, "Ru 4d": 20, "the rest": 5}, "states_at_the_fermi_level_per_eV_per_atom_of_its_element": {"Ni 3d": 0.59, "Ru 4d": 0.75, "S 3p": 0.39}}, "ground_state": {"method": "r²SCAN", "program": "our DFT code", "energy_above_hull_meV_per_atom": 96, "magnetic_order": "ferrimagnetic", "kind_of_order_is_decided_in_this_method": false}, "notes_on_the_results": {"notes": ["Within 1.5 eV of the Fermi level the density of states, per eV and atom and averaged over about 0.1 eV, is highest (1.21) at the lower end of that range. Within 1.5 eV of the Fermi level it is lowest (0.15) at the upper end of that range.", "The remaining notes are on the crystal's structure and ground state.", "The magnetic order is undecided, since the lowest states are too close to rank with confidence.", "The ground state leaves out spin–orbit coupling, which is strong on Ru, and can change or remove the moments, and with them the order and any gap."]}, "run_times": {"this_property": ["Our DFT code, r²SCAN single point with density of states (14 atoms, 7×7×7 k-mesh, 12×12×12 k-mesh for the density of states, spin-polarised): 1.8 min on 16 vCPUs (AMD EPYC)."]}}